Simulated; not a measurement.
{"formula": "Cu3POSe3", "space_group": "Cm", "property": "point defect", "of": {"defect": "Br on Se's site", "site": ["Se", "4b", 0.0346, 0.264, 0.8372]}, "method": {"name": "HSE06 supercell at one k-point, with the atoms held where r²SCAN left them after a search in PBEsol, and corrected for its size", "program": "VASP 6.6.1, with our DFT code for the band gap and the permittivities, our DFT code for the step to the valence-band top, and pydefect 0.10.1 for the correction", "known_error": "Twenty donors' levels were 0.13 eV from measured ones on average, but the eight deeper than 0.1 eV were 0.3 off and the worst 1.2. Any check of this hybrid's levels against measurement, here or in the notes, used r²SCAN's step from the supercell's highest filled level to the valence-band top. None was repeated with the hybrid's own step, which is used here. That step is calculated in our DFT code, and is taken to be the same in VASP."}, "notes": ["Only the nearest neighbours are listed, so longer bonds may be left out.", "The remaining notes are on the crystal's structure and ground state.", "r²SCAN binds monovalent Cu in oxides too weakly against divalent Cu and the metal, by about 0.1 eV for each Cu atom in our test against measurement. So it makes Cu₂O unstable against CuO and Cu, though the real one is stable.", "r²SCAN puts Cu's and Ag's filled d levels too high, so such a compound's gap is typically 0.6 to 1.1 eV too narrow, and can close."], "structure": {"cell": {"a": 8.215, "b": 7.454, "c": 6.353, "beta": 129.07}, "sites": [["Cu", "2a", 0, 0, 0], ["Cu", "4b", 0.1694, 0.282, 0.5932], ["P", "2a", 0.6441, 0, 0.1264], ["O", "2a", 0.5835, 0, 0.31], ["Se", "2a", 0.9981, 0, 0.364], ["Se", "4b", 0.0346, 0.264, 0.8372]], "relaxed_in": "r²SCAN", "starting_structure": "a calculated one from the Open Quantum Materials Database"}, "values": {"host_band_gap_eV": 1.27, "stable_charges": [1, -1], "transition_levels": [{"charges": "+1/-1", "above_valence_band_eV": 0.2, "below_conduction_band_eV": 1.07}]}, "ground_state": {"method": "r²SCAN", "program": "our DFT code", "energy_above_hull_meV_per_atom": 122, "magnetic_order": "none"}, "notes_on_the_results": {"notes": ["Charges from +1 to −1 were calculated, in a supercell of 48 atoms whose images lie 9.9 Å apart. There, at one mean-value k-point, away from Γ, VASP relaxed 13 defect structures with PBEsol, and then, with r²SCAN, the best at each charge that the defect held. A relaxation stops, often at its first step in the second functional, once it is predicted to gain under 4 meV more in the first or 8 meV in the second, and that gain is counted. One that runs out of steps may have up to 50 meV left. The size correction (after Kumagai and Oba) uses a static permittivity of 9.6 to 15.2 by axis. Of two sites it is on the one that is lowest at a charge of +1, by 0.03 eV in PBEsol. Its other charges were started only there, and on another site its levels may differ.", "VASP then ran HSE06 on three of the defect's structures and on the perfect cell, with the atoms held. Those are the states that were stable in r²SCAN or might become so, and the hybrid hasn't tested any other charge. The valence-band top is the perfect cell's highest level, moved by HSE06's own step from its k-point to the true top, and the gap of 1.3 eV is HSE06's by our DFT code. The step from the perfect cell's highest filled level to the valence-band top is 0.46 eV, by two HSE06 runs in our DFT code on r²SCAN's structures: the perfect supercell at its one k-point, and the crystal's own cell on a k-mesh. Having only one k-point shifts that level, usually downwards through the exact exchange, and counting the step from it cancels that error.", "As the Fermi level rises through the gap, the defect's charge goes from +1 to −1. (+1/−1) lies 0.20 eV above the valence-band top and 1.07 eV below the conduction-band bottom. It takes more than one electron at once (negative U), and there the charge 0 lies 0.14 eV higher by a hydrogen-like estimate.", "Counting from the valence-band top, the study from r²SCAN's energies, in the same gap, has (+1/−1) at 0.17 eV.", "At a charge of +1, it has 3 Cu at 2.41 to 2.69 Å and 1 P at 2.51 Å, where Se had 1 P at 2.28 Å and 3 Cu at 2.32 to 2.41 Å. At a charge of −1, it has 3 Cu at 2.38 to 2.49 Å, where Se had 1 P at 2.28 Å and 3 Cu at 2.32 to 2.41 Å (of which 1 P is now 3.42 Å away), and one P atom has moved 1.1 Å away from the defect's site."]}, "run_times": {"this_property": ["Our DFT code, r²SCAN single point (8 atoms, 60 k-points): 7 s on 4 vCPUs (Intel Xeon 6975P-C).", "Our DFT code, HSE06 single point with band energies (8 atoms, 5×5×5 k-mesh, bands at 2 k-points): 2.2 min on 16 vCPUs (AMD EPYC).", "Our DFT code, r²SCAN single point with band energies (8 atoms, 128 k-points, bands at 4 k-points): 18 s on 4 vCPUs (Intel Xeon 6975P-C).", "Our DFT code, r²SCAN DFPT Γ-point phonons, permittivity and Born charges with their ground state (8 atoms, 252 k-points, further k-points of its own for the field's response): 2.5 min on 16 vCPUs (AMD EPYC).", "pydefect, finite-size charge corrections, 14 runs: 2 to 3 s each on 4 vCPUs (AMD EPYC), summing to 38 s.", "Our DFT code, HSE06 single point of the perfect supercell for the step to the valence-band top (48 atoms, 1 k-point): 44 s on 16 vCPUs (Intel Xeon).", "Our DFT code, HSE06 single point with band edges for the step to the valence-band top (8 atoms, 150 k-points): 79 s on 16 vCPUs (Intel Xeon).", "Its runs, timed or not, include those on the perfect crystal, and the semilocal search for the defect's structures."]}}